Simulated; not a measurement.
{"formula": "Ta4Pt5Sn5", "space_group": "I-4", "property": "Mössbauer parameters", "of": {"nucleus": "119Sn"}, "method": {"name": "r²SCAN", "program": "dft", "known_error": "In our tests its isomer shifts missed 27 measured ones by 0.12 mm/s on average, and its splittings were typically a quarter off, and too large for tin(II)."}, "notes": ["The parameters are for atoms at rest. Velocities are for the γ ray of 23.87 keV. The splitting has the sign of eQVzz, for the excited level's tabulated quadrupole moment Q of −132 mb (Stone, IAEA, INDC(NDS)-0833, 2021). A site's number counts its element's sites in the structure's order.", "The isomer shift is against CaSnO₃ or SnO₂, from the density at the nucleus by a straight line that is fitted to the measured shifts of 27 sites. How well it ranks similar crystals hasn't been tested.", "Spin–orbit coupling is left out, which can move the gradients at and beside Ta, Pt and Sn. In our tests it moved some heavy elements' by next to nothing, and Bi's in Bi₂Se₃ by over half.", "The remaining notes are on the crystal's structure and ground state.", "In an intermetallic compound, boride, carbide or silicide of a transition metal, the gap in r²SCAN can be too wide as well as too narrow."], "values": {"sites": {"Sn1": {"isomer_shift_mm_per_s": 1.53, "quadrupole_splitting_mm_per_s": -0.94, "Vzz_1e21_V_per_m2": 11.4, "asymmetry": 0, "Vzz_axis": "along c"}, "Sn2": {"isomer_shift_mm_per_s": 1.49, "quadrupole_splitting_mm_per_s": 0.96, "Vzz_1e21_V_per_m2": -11.0, "asymmetry": 0.6, "Vzz_axis": "at 88° to its shortest bond (to Pt)"}}, "mean_isomer_shift_mm_per_s": 1.5}, "structure": {"cell": {"a": 9.814, "c": 6.241}, "sites": [["Ta", "8g", 0.0986, 0.1989, 0.2531], ["Pt", "2a", 0, 0, 0], ["Pt", "8g", 0.1087, 0.7154, 0.4742], ["Sn", "2c", 0, 0.5, 0.25], ["Sn", "8g", 0.0867, 0.2209, 0.7592]], "relaxed_in": "r²SCAN", "starting_structure": "a calculated one from the Open Quantum Materials Database"}, "ground_state": {"method": "r²SCAN", "program": "dft", "energy_above_hull_meV_per_atom": 0, "magnetic_order": "none"}, "notes_on_the_results": {"notes": ["By Löwdin's projections, Sn1's valence shell holds 1.44 s and 3.00 p electrons, of which the p orbital along the axis of Vzz holds 0.91 electrons, and the two across it 1.05 each on average; Sn2's valence shell holds 1.42 s and 3.00 p electrons, of which the p orbital along the axis of Vzz holds 1.09 electrons, and the two across it 0.96 each on average. These counts move charge from anions to cations, so they compare only between sites with like neighbours, and to about 0.03 electron. In our tests an imbalance of under 0.2 electron followed the gradient poorly. In a few test crystals an s electron was worth about +3.6 mm/s of shift, and a p electron −0.4."]}, "run_times": {"this_property": ["r²SCAN single point with electric field gradients (14 atoms, 160 k-points): 52 s on 4 vCPUs (Intel Xeon).", "r²SCAN single point (14 atoms, 160 k-points): 72 s on 4 vCPUs (Intel Xeon).", "Together these used 8.3 vCPU-minutes."]}}